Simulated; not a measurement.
{"molecule": "Hf(NMe2)2(NEtMe)", "what": "How bis(dimethylamido)(ethylmethylamido)hafnium ionises, takes up an electron and breaks into ions, in the gas", "formula": "C7H20HfN3", "ligands": {"NMe2": "dimethylamido", "NEtMe": "ethylmethylamido"}, "about": "Each species is calculated as one molecule in vacuum, in its lowest form found. Molecules are chosen to fill series, and some have never been made.", "series": ["The ions of Hf(NMe2)2X, in the gas", "The ions of Hf(NMe2)ₙ(NEtMe), in the gas", "The ions of Hf(NMe2)₃₋ₙ(NEtMe)ₙ, in the gas", "Ions by the loss of NMe2 from Hf(NMe2)2X, in the gas", "Ions by the loss of X from Hf(NMe2)2X, in the gas", "Ions by the loss of NEtMe from Hf(NMe2)ₙ(NEtMe), in the gas"], "method": {"program": "PySCF 2.15.1, with density fitting. Our own code converges most of its orbitals, by direct minimisation, moves the atoms, and does some of its sums in a faster order.", "structures": "Relaxed in ωB97X-D3(BJ) and def2-TZVP (def2-SVP on C and H past 12 atoms), with core potentials beyond Kr, and with diffuse s and p functions for an anion. Differences of its forces gave the harmonic vibrations. Hirshfeld's charges and spins rest on spherical, spin-restricted Hartree–Fock atoms in their ground configurations, with fractional fillings.", "search": "A neutral's shapes, conformers and spins were searched with the learned potential OrbMol-v2, and then with DFT. Each ion was relaxed in its likely spins, first in def2-SVP, from the neutral's structure, from forms that the potential proposed and, with up to 8 atoms, from stretched and bent ones. NMe2⁺ also started with a hydrogen moved on to the radical's N, O or S. An ion is given in the lowest form that any start reached, even if its bonds changed. Other isomers weren't searched for, and may lie lower.", "energies": "Differences of single points on those structures, with all electrons and scalar relativity (X2C), in x2c-TZVPPall with diffuse s, p and d functions (on H, x2c-TZVPall with a diffuse s). Each electronic state is the lowest found in ωB97X-D3(BJ), and the other methods start from it. Open shells are unrestricted, and so is a singlet where that was found to lower it. The main method is ωB97M-V, whose VV10 term is added after convergence, and B2GP-PLYP is a double hybrid. Each species has the spin that is lowest in ωB97M-V, unless all three other functionals put another lower. PBE0, and r²SCAN more so, tend to spread a hole or an extra electron too widely, which makes such ions too stable. An anion counts only if it holds its electron, in ωB97M-V and at its own structure, since the energy of one that doesn't depends on the basis.", "shared_terms": "Every method's value includes the same spin–orbit shift, from two-component X2C with Boettger's screening, in a split-valence basis, with 30% exact and 70% non-collinear Slater exchange, whose spin part is scaled where a transition metal's spin would otherwise change. In tests that scaling itself lowered a state by up to 0.14 eV (2% of an ionisation energy), and which states had it isn't recorded. The shift can also miss much of a degenerate level's lowering, which matters most in small radicals of heavy metals. Adiabatic values and thresholds are for 0 K, with the same unscaled zero-point energies. Vertical ones have none. An affinity is positive where the anion lies below the neutral.", "neutrals_whose_search_was_refined_in_PBE0-D3(BJ)_in_dft": ["Hf(NMe2)2(NEtMe)", "NMe2", "Hf(NMe2)2", "NEtMe"]}, "checks_against_measurements": ["On 24 measured vertical ionisation energies of transition metals' compounds (d⁰ and d¹⁰ halides and oxides, metallocenes and two carbonyls), ωB97M-V is off by a mean of 0.22 eV (2.3%), which passes the limit of 5% that was set beforehand, as do its trends. It had no case like this one, so this counts as unchecked.", "On 23 measured adiabatic ionisation energies of transition metals' compounds (small oxides, carbonyls, Cp compounds and three monofluorides), ωB97M-V is off by a mean of 0.22 eV (2.9%), which passes the limit of 5% that was set beforehand, as do its trends. It had no case like this one, so this counts as unchecked.", "On 36 measured adiabatic electron affinities of transition metals' compounds (mostly oxides and carbonyls, with only two halides), ωB97M-V is off by a mean of 0.20 eV (9.8%), which passes the limit of 12% that was set beforehand, as do its trends. It had no case like this one, so this counts as unchecked.", "On 14 measured vertical detachment energies (two thirds of them of metal halides' closed-shell anions), ωB97M-V is off by a mean of 0.13 eV (2.7%), but that is too few to judge. It gave no value for 1 more. Its mean signed error is -2.0%, and its largest is 0.22 eV. Its differences between related molecules are 17% off, and 5 of the 5 that are clearly not zero have the right sign. The other methods' mean errors are PBE0-D3(BJ) 11.1% on 14, r²SCAN-D4 15.0% on 14, B2GP-PLYP-D3(BJ) 5.4% on 14, CCSD(T) 1.2% on 14.", "On 16 measured thresholds of dissociative ionisation (of halomethanes, three hydrides and three carbonyls), ωB97M-V is off by a mean of 0.25 eV (2.1%), which passes the limit of 3% that was set beforehand, as do its trends. It had no case like this one, so this counts as unchecked.", "Vertical affinities and the other thresholds have no check of their own."], "check_of_the_search": "120 of these molecules, of up to 25 atoms, were drawn at random and calculated again from other starts, with twice the search. Of 63 main-group ones, 59 kept their ionisation energies and adiabatic affinity within 0.05 eV (about 0.5% of an ionisation energy), and in 1 a value changed by over 0.2 eV or only one search found the ion. Of 57 with a transition metal, 54 kept their ionisation energies and adiabatic affinity within 0.05 eV (about 0.5% of an ionisation energy), and in none a value changed by over 0.2 eV or only one search found the ion.", "check_in_a_second_code": "Psi4 1.11 repeated ωB97M-V's single points for 56 small molecules drawn at random, from its own first guess and with no search for the electronic state. Of 99 adiabatic ionisation energies and affinities, 88 agree within 0.02 eV (about 0.2% of an ionisation energy, or 1% of an affinity), and 9 differ by over 0.1 eV. In 8 of those Psi4's total energies are the higher, as they would be if it stopped in a higher state. The median difference is 0.3 meV. ", "doubts": ["Some of these results are doubtful; see the notes after them."], "ionisation": {"vertical_ionisation_energy": {"eV": {"ωB97M-V": 5.38, "PBE0-D3(BJ)": 5.39, "r²SCAN-D4": 5.42, "B2GP-PLYP-D3(BJ)": 5.3}, "agreement": "They agree on its sign, and span 0.12 eV (2% of ωB97M-V's).", "of_which_eV": {"spin–orbit": 0.0}}, "adiabatic_ionisation_energy": {"eV": {"ωB97M-V": 5.19, "PBE0-D3(BJ)": 5.19, "r²SCAN-D4": 5.2, "B2GP-PLYP-D3(BJ)": 5.12}, "agreement": "They agree on its sign, and span 0.08 eV (2% of ωB97M-V's).", "of_which_eV": {"zero-point": 0.06, "spin–orbit": -0.03}}, "the_ion's_relaxation_from_the_neutral's_structure_in_ωB97M-V_eV": -0.23, "the_orbital_that_is_emptied_in_ωB97M-V": {"percent_on": {"Hf 5d": 53, "Hf 6s": 35, "beyond the free atoms' filled and partly filled shells": 7}, "rms_radius_Å": 1.8, "without_that_electron_it_is_a": "singlet"}}, "attachment": {"adiabatic_electron_affinity": {"eV": {"ωB97M-V": 0.12, "PBE0-D3(BJ)": 0.08, "r²SCAN-D4": 0.07, "B2GP-PLYP-D3(BJ)": 0.2}, "agreement": "They agree on its sign, and span 0.13 eV (108% of ωB97M-V's).", "of_which_eV": {"zero-point": 0.09, "spin–orbit": -0.02}}, "anion's_vertical_detachment_energy": {"eV": {"ωB97M-V": 0.17, "PBE0-D3(BJ)": 0.15, "r²SCAN-D4": 0.14, "B2GP-PLYP-D3(BJ)": 0.27}, "agreement": "They agree on its sign, and span 0.13 eV (76% of ωB97M-V's).", "of_which_eV": {"spin–orbit": 0.0}}, "the_extra_electron's_orbital_in_the_relaxed_anion_in_ωB97M-V": {"percent_on": {"Hf 5d": 51, "Hf 6s": 35, "beyond the free atoms' filled and partly filled shells": 6}, "rms_radius_Å": 2.5, "without_that_electron_it_is_a": "doublet"}, "notes": ["At the neutral's structure, Hf(NMe2)2(NEtMe)⁻ isn't bound in these calculations, so no vertical affinity is given."]}, "breaking": {"a_threshold_is": "The least energy that an electron has to bring, for two parts at rest in their lowest forms. An ion can appear later than that, since no barrier or rate of breaking is calculated, and attachment happens only at the molecule's resonances, which aren't calculated either. A negative threshold means that the step gives out energy. To break a bond into neutrals or an ion pair, an electron usually has to excite the molecule first, which can take several eV more than the energy given. Only the breaks that are listed were calculated, and another, such as one within a ligand or the loss of H2 or HX, may need less.", "breaks": [{"parts": [{"species": "Hf(NMe2)(NEtMe)", "name": "(dimethylamido)(ethylmethylamido)hafnium", "spins": {"Hf(NMe2)(NEtMe)": "singlet", "Hf(NMe2)(NEtMe)⁺": "doublet", "Hf(NMe2)(NEtMe)⁻": "doublet"}, "in_ωB97M-V_eV": {"adiabatic ionisation energy, to Hf(NMe2)(NEtMe)⁺ (rearranged)": 5.56, "adiabatic electron affinity": 0.01}, "notes": ["Hf(NMe2)(NEtMe)⁺ has 1 new Hf–C contact at a bonding distance (2.67 Å).", "In the search's def2-SVP, the lowest form with the neutral's bonds is a doublet 0.2 eV higher, which may not be a minimum."]}, {"species": "NMe2", "name": "dimethylaminyl radical", "spins": {"NMe2": "doublet", "NMe2⁺": "singlet", "NMe2⁻": "singlet"}, "in_ωB97M-V_eV": {"adiabatic ionisation energy, to NMe2⁺ (rearranged)": 5.76, "adiabatic electron affinity": 0.47}, "notes": ["NMe2⁺ has 1 stretched or broken C–H bond (1.97 Å) and 1 new N–H contact at a bonding distance (1.02 Å).", "In the search's def2-SVP, the lowest form with the neutral's bonds is a triplet 3.2 eV higher, which may not be a minimum."]}], "thresholds": [{"bond dissociation energy at 0 K": "Hf(NMe2)2(NEtMe) → Hf(NMe2)(NEtMe) + NMe2", "eV": {"ωB97M-V": 3.74, "PBE0-D3(BJ)": 3.86, "r²SCAN-D4": 4.05, "B2GP-PLYP-D3(BJ)": 3.86}, "agreement": "They agree on its sign, and span 0.31 eV (8% of ωB97M-V's).", "of_which_eV": {"zero-point": -0.1, "spin–orbit": 0.05}}, {"dissociative ionisation": "e⁻ + Hf(NMe2)2(NEtMe) → Hf(NMe2)(NEtMe)⁺ (rearranged) + NMe2 + 2 e⁻", "eV": {"ωB97M-V": 9.3, "PBE0-D3(BJ)": 9.16, "r²SCAN-D4": 9.12, "B2GP-PLYP-D3(BJ)": 9.32}, "agreement": "They agree on its sign, and span 0.20 eV (2% of ωB97M-V's).", "of_which_eV": {"zero-point": -0.09, "spin–orbit": 0.02}, "dissociation_energy_of_Hf(NMe2)2(NEtMe)⁺_into_these_in_ωB97M-V_eV": 4.11}, {"dissociative ionisation": "e⁻ + Hf(NMe2)2(NEtMe) → Hf(NMe2)(NEtMe) + NMe2⁺ (rearranged) + 2 e⁻", "eV": {"ωB97M-V": 9.5, "PBE0-D3(BJ)": 9.75, "r²SCAN-D4": 10.05, "B2GP-PLYP-D3(BJ)": 9.59}, "agreement": "They agree on its sign, and span 0.55 eV (6% of ωB97M-V's).", "of_which_eV": {"zero-point": 0.05, "spin–orbit": 0.05}, "dissociation_energy_of_Hf(NMe2)2(NEtMe)⁺_into_these_in_ωB97M-V_eV": 4.31}, {"dissociative attachment": "e⁻ + Hf(NMe2)2(NEtMe) → Hf(NMe2)(NEtMe)⁻ + NMe2", "eV": {"ωB97M-V": 3.73, "PBE0-D3(BJ)": 3.7, "r²SCAN-D4": 3.7, "B2GP-PLYP-D3(BJ)": 3.88}, "agreement": "They agree on its sign, and span 0.18 eV (5% of ωB97M-V's).", "of_which_eV": {"zero-point": -0.16, "spin–orbit": -0.01}, "dissociation_energy_of_Hf(NMe2)2(NEtMe)⁻_into_these_in_ωB97M-V_eV": 3.85}, {"dissociative attachment": "e⁻ + Hf(NMe2)2(NEtMe) → Hf(NMe2)(NEtMe) + NMe2⁻", "eV": {"ωB97M-V": 3.27, "PBE0-D3(BJ)": 3.46, "r²SCAN-D4": 3.65, "B2GP-PLYP-D3(BJ)": 3.4}, "agreement": "They agree on its sign, and span 0.38 eV (12% of ωB97M-V's).", "of_which_eV": {"zero-point": -0.17, "spin–orbit": 0.05}, "dissociation_energy_of_Hf(NMe2)2(NEtMe)⁻_into_these_in_ωB97M-V_eV": 3.39}, {"ion pair": "e⁻ + Hf(NMe2)2(NEtMe) → Hf(NMe2)(NEtMe)⁺ (rearranged) + NMe2⁻ + e⁻", "eV": {"ωB97M-V": 8.83, "PBE0-D3(BJ)": 8.76, "r²SCAN-D4": 8.72, "B2GP-PLYP-D3(BJ)": 8.85}, "agreement": "They agree on its sign, and span 0.13 eV (1% of ωB97M-V's).", "of_which_eV": {"zero-point": -0.17, "spin–orbit": 0.02}}]}, {"parts": [{"species": "Hf(NMe2)2", "name": "bis(dimethylamido)hafnium", "spins": {"Hf(NMe2)2": "singlet", "Hf(NMe2)2⁺": "doublet", "Hf(NMe2)2⁻": "doublet"}, "in_ωB97M-V_eV": {"adiabatic ionisation energy": 5.87, "adiabatic electron affinity": -0.09}}, {"species": "NEtMe", "name": "ethylmethylaminyl radical", "spins": {"NEtMe": "doublet", "NEtMe⁺": "singlet", "NEtMe⁻": "singlet"}, "in_ωB97M-V_eV": {"adiabatic ionisation energy, to NEtMe⁺ (rearranged)": 5.19, "adiabatic electron affinity": 0.57}, "notes": ["NEtMe⁺ has 1 stretched or broken C–H bond (1.97 Å) and 1 new N–H contact at a bonding distance (1.02 Å).", "In the search's def2-SVP, the lowest form with the neutral's bonds is a triplet 3.6 eV higher, which may not be a minimum."]}], "thresholds": [{"bond dissociation energy at 0 K": "Hf(NMe2)2(NEtMe) → Hf(NMe2)2 + NEtMe", "eV": {"ωB97M-V": 3.61, "PBE0-D3(BJ)": 3.73, "r²SCAN-D4": 3.89, "B2GP-PLYP-D3(BJ)": 3.78}, "agreement": "They agree on its sign, and span 0.28 eV (8% of ωB97M-V's).", "of_which_eV": {"zero-point": -0.12, "spin–orbit": 0.04}}, {"dissociative ionisation": "e⁻ + Hf(NMe2)2(NEtMe) → Hf(NMe2)2⁺ + NEtMe + 2 e⁻", "eV": {"ωB97M-V": 9.48, "PBE0-D3(BJ)": 9.34, "r²SCAN-D4": 9.33, "B2GP-PLYP-D3(BJ)": 9.49}, "agreement": "They agree on its sign, and span 0.16 eV (2% of ωB97M-V's).", "of_which_eV": {"zero-point": -0.09, "spin–orbit": 0.02}, "dissociation_energy_of_Hf(NMe2)2(NEtMe)⁺_into_these_in_ωB97M-V_eV": 4.3}, {"dissociative ionisation": "e⁻ + Hf(NMe2)2(NEtMe) → Hf(NMe2)2 + NEtMe⁺ (rearranged) + 2 e⁻", "eV": {"ωB97M-V": 8.8, "PBE0-D3(BJ)": 9.01, "r²SCAN-D4": 9.26, "B2GP-PLYP-D3(BJ)": 8.95}, "agreement": "They agree on its sign, and span 0.46 eV (5% of ωB97M-V's).", "of_which_eV": {"zero-point": 0.02, "spin–orbit": 0.04}, "dissociation_energy_of_Hf(NMe2)2(NEtMe)⁺_into_these_in_ωB97M-V_eV": 3.61}, {"dissociative attachment": "e⁻ + Hf(NMe2)2(NEtMe) → Hf(NMe2)2⁻ + NEtMe", "eV": {"ωB97M-V": 3.7, "PBE0-D3(BJ)": 3.64, "r²SCAN-D4": 3.65, "B2GP-PLYP-D3(BJ)": 3.83}, "agreement": "They agree on its sign, and span 0.19 eV (5% of ωB97M-V's).", "of_which_eV": {"zero-point": -0.17, "spin–orbit": -0.01}, "dissociation_energy_of_Hf(NMe2)2(NEtMe)⁻_into_these_in_ωB97M-V_eV": 3.82}, {"dissociative attachment": "e⁻ + Hf(NMe2)2(NEtMe) → Hf(NMe2)2 + NEtMe⁻", "eV": {"ωB97M-V": 3.04, "PBE0-D3(BJ)": 3.24, "r²SCAN-D4": 3.39, "B2GP-PLYP-D3(BJ)": 3.21}, "agreement": "They agree on its sign, and span 0.35 eV (12% of ωB97M-V's).", "of_which_eV": {"zero-point": -0.2, "spin–orbit": 0.04}, "dissociation_energy_of_Hf(NMe2)2(NEtMe)⁻_into_these_in_ωB97M-V_eV": 3.17}, {"ion pair": "e⁻ + Hf(NMe2)2(NEtMe) → Hf(NMe2)2⁻ + NEtMe⁺ (rearranged) + e⁻", "eV": {"ωB97M-V": 8.89, "PBE0-D3(BJ)": 8.92, "r²SCAN-D4": 9.01, "B2GP-PLYP-D3(BJ)": 9.0}, "agreement": "They agree on its sign, and span 0.12 eV (1% of ωB97M-V's).", "of_which_eV": {"zero-point": -0.04, "spin–orbit": -0.01}}]}], "notes": ["In ωB97M-V the lowest dissociative ionisation here is e⁻ + Hf(NMe2)2(NEtMe) → Hf(NMe2)2 + NEtMe⁺ (rearranged) + 2 e⁻, at 8.80 eV. Another is lower in r²SCAN-D4.", "Of the thresholds given, the lowest whose ion keeps its own bonds is e⁻ + Hf(NMe2)2(NEtMe) → Hf(NMe2)2⁺ + NEtMe + 2 e⁻, at 9.48 eV.", "In ωB97M-V the lowest dissociative attachment here is e⁻ + Hf(NMe2)2(NEtMe) → Hf(NMe2)2 + NEtMe⁻, at 3.04 eV. It's the lowest in the other methods too."]}, "structures": [{"species": "Hf(NMe2)2(NEtMe)", "spin": "doublet", "⟨S²⟩_in_ωB97M-V": 0.75, "in_ωB97X-D3(BJ)": {"parts": [{"part": "Hf", "count": 1, "Hirshfeld_charge_e": 0.47, "Hirshfeld_spin": 0.91}, {"part": "NMe2", "count": 2, "distances_Å": {"Hf–N": 2.035}, "Hirshfeld_charge_e": -0.16, "Hirshfeld_spin": 0.03}, {"part": "NEtMe", "count": 1, "distances_Å": {"Hf–N": 2.034}, "Hirshfeld_charge_e": -0.15, "Hirshfeld_spin": 0.03}], "angles_degrees": {"N–Hf–N": [116, 117]}, "zero_point_energy_eV": 7.459, "atoms_Å": "Hf 0.000 0.000 0.000; C -3.212 -0.162 0.059; N -1.890 -0.742 0.130; C -1.908 -2.186 0.288; H -3.792 -0.568 -0.793; H -3.799 -0.357 0.979; H -3.149 0.929 -0.076; H -2.428 -2.499 1.213; H -0.876 -2.582 0.358; H -2.398 -2.696 -0.566; C 1.271 -2.311 -1.849; N 1.342 -1.100 -1.064; C 2.664 -0.499 -1.061; H 1.954 -3.094 -1.464; H 0.248 -2.720 -1.836; H 1.541 -2.129 -2.908; H 2.677 0.411 -0.429; H 2.992 -0.197 -2.076; H 3.431 -1.180 -0.645; C 2.083 3.642 -0.209; C 1.020 2.864 -0.987; N 0.175 2.020 -0.162; C -0.776 2.738 0.670; H 2.705 4.244 -0.892; H 2.741 2.953 0.343; H 1.630 4.331 0.521; H 0.392 3.574 -1.564; H 1.518 2.226 -1.737; H -1.469 3.360 0.068; H -1.395 2.024 1.247; H -0.293 3.394 1.417"}}, {"species": "Hf(NMe2)2(NEtMe)⁺", "spin": "singlet", "spins_relaxed": ["singlet", "triplet"], "starts_relaxed": {"by the learned potential": 68, "by DFT": 6}, "in_ωB97X-D3(BJ)": {"parts": [{"part": "Hf", "count": 1, "Hirshfeld_charge_e": 0.93}, {"part": "NMe2", "count": 2, "distances_Å": {"Hf–N": 1.982}, "Hirshfeld_charge_e": 0.02}, {"part": "NEtMe", "count": 1, "distances_Å": {"Hf–N": 1.978}, "Hirshfeld_charge_e": 0.04}], "angles_degrees": {"N–Hf–N": [111, 112]}, "zero_point_energy_eV": 7.523, "atoms_Å": "Hf 0.000 0.000 0.000; C -1.568 -1.182 2.536; N -0.967 -1.234 1.213; C -0.992 -2.569 0.614; H -2.631 -1.476 2.501; H -1.047 -1.864 3.229; H -1.501 -0.165 2.947; H -0.425 -3.303 1.213; H -0.533 -2.558 -0.398; H -2.025 -2.937 0.494; C 2.455 -2.023 -0.442; N 1.718 -0.780 -0.609; C 2.456 0.235 -1.365; H 3.409 -1.843 0.081; H 1.871 -2.738 0.153; H 2.682 -2.483 -1.419; H 1.856 1.164 -1.470; H 2.691 -0.115 -2.385; H 3.397 0.519 -0.864; C -1.534 3.530 0.694; C -1.036 2.229 1.318; N 0.271 1.779 0.821; C 1.388 2.660 1.127; H -2.550 3.760 1.047; H -1.556 3.461 -0.406; H -0.889 4.377 0.970; H -1.014 2.313 2.420; H -1.786 1.428 1.107; H 1.430 2.872 2.209; H 2.334 2.181 0.840; H 1.312 3.620 0.591"}}, {"species": "Hf(NMe2)2(NEtMe)⁻", "spin": "singlet", "spins_relaxed": ["singlet", "triplet"], "starts_relaxed": {"by the learned potential": 68, "by DFT": 6}, "in_ωB97X-D3(BJ)": {"parts": [{"part": "Hf", "count": 1, "Hirshfeld_charge_e": 0.18}, {"part": "NMe2", "count": 2, "distances_Å": {"Hf–N": 2.079}, "Hirshfeld_charge_e": -0.39}, {"part": "NEtMe", "count": 1, "distances_Å": {"Hf–N": 2.078}, "Hirshfeld_charge_e": -0.4}], "angles_degrees": {"N–Hf–N": [112, 120, 127]}, "zero_point_energy_eV": 7.373, "atoms_Å": "Hf 0.000 0.000 0.000; C -3.008 -0.522 0.899; N -1.658 -0.996 0.761; C -1.499 -2.362 1.198; H -3.736 -1.148 0.337; H -3.348 -0.506 1.960; H -3.100 0.504 0.501; H -1.781 -2.506 2.263; H -0.443 -2.674 1.107; H -2.116 -3.071 0.597; C 2.692 -1.221 -1.205; N 1.263 -1.277 -1.053; C 0.678 -2.399 -1.748; H 3.000 -1.069 -2.266; H 3.111 -0.394 -0.609; H 3.190 -2.151 -0.854; H -0.421 -2.389 -1.640; H 1.049 -3.376 -1.358; H 0.891 -2.382 -2.840; C 1.881 2.416 -1.576; C 0.836 3.059 -0.670; N 0.098 2.075 0.076; C -0.834 2.672 1.005; H 2.406 3.173 -2.182; H 1.409 1.688 -2.258; H 2.630 1.875 -0.975; H 1.346 3.771 0.019; H 0.150 3.682 -1.289; H -1.609 3.288 0.496; H -1.362 1.893 1.584; H -0.328 3.323 1.750"}}], "notes_on_the_results": {"doubts": ["Hf(NMe2)2(NEtMe)⁻ holds its electron so weakly that more diffuse functions might bind it markedly more."]}, "run_times": ["ωB97X-D3(BJ) relaxations of a neutral species, with its vibrations, and its single points in four functionals and with spin–orbit coupling, and its ions at that structure, its Hartree–Fock orbitals and its dipole in small fields, in PySCF (31 atoms): 2,382 s on 16 vCPUs (AMD EPYC).", "search over the ions' shapes, conformers and spins, with the learned potential OrbMol-v2, 5 runs (9 to 31 atoms): 78 to 522 s each on 4 vCPUs (AMD EPYC).", "ωB97X-D3(BJ) relaxations of a cation, with its vibrations, and its single points in four functionals and with spin–orbit coupling, in PySCF (31 atoms): 2,830 s on 16 vCPUs (AMD EPYC).", "ωB97X-D3(BJ) relaxations of an anion, with its vibrations, and its single points in four functionals and with spin–orbit coupling, in PySCF (31 atoms): 3,282 s on 16 vCPUs (Intel Xeon).", "search over shapes, conformers and spins, with the learned potential OrbMol-v2 (22 atoms): 76 s on 4 vCPUs (Intel Xeon).", "ωB97X-D3(BJ) relaxations of a neutral species, with its vibrations, and its single points in four functionals and with spin–orbit coupling, and its ions at that structure, its Hartree–Fock orbitals and its dipole in small fields, in PySCF, 2 runs (19 to 22 atoms): 1,070 to 2,923 s each on 8 vCPUs (AMD EPYC, Intel Xeon).", "ωB97X-D3(BJ) relaxations of a cation, with its vibrations, and its single points in four functionals and with spin–orbit coupling, in PySCF, 2 runs (19 to 22 atoms): 1,799 to 2,023 s each on 8 vCPUs (AMD EPYC).", "ωB97X-D3(BJ) relaxations of an anion, with its vibrations, and its single points in four functionals and with spin–orbit coupling, in PySCF, 2 runs (19 to 22 atoms): 2,357 to 3,667 s each on 8 vCPUs (AMD EPYC).", "ωB97X-D3(BJ) relaxations of a neutral species, with its vibrations, and its single points in four functionals and with spin–orbit coupling, and its ions at that structure, its Hartree–Fock orbitals and its dipole in small fields, in PySCF, 2 runs (9 to 12 atoms): 333 to 809 s each on 4 vCPUs (AMD EPYC).", "ωB97X-D3(BJ) relaxations of a cation, with its vibrations, and its single points in four functionals and with spin–orbit coupling, in PySCF, 2 runs (9 to 12 atoms): 185 to 528 s each on 4 vCPUs (AMD EPYC, Intel Xeon).", "ωB97X-D3(BJ) relaxations of an anion, with its vibrations, and its single points in four functionals and with spin–orbit coupling, in PySCF, 2 runs (9 to 12 atoms): 236 to 595 s each on 4 vCPUs (AMD EPYC)."]}